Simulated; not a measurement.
{"material": "amorphous Zn₀.₆Si₀.₄O₁.₄ on GaN", "family": "amorphous insulators on GaN and silicon carbide", "design": {"channel": "GaN", "host": "Zn", "guest": "Si", "share": 0.4, "nitrogen": 0}, "what": "one periodic stack of amorphous Zn₀.₆Si₀.₄O₁.₄ and GaN(0001), with two interfaces", "formula": "Ga120Zn33H18N120O86Si22", "method": "Quenched from the melt with the learned potential PET-MAD, and partly relaxed in r²SCAN with the channel's inner planes held. The barriers use this stack's line-up, HSE06 edges for the channel, and dielectric-dependent PBE0 edges for the vibrating glass. The channel is two mirrored halves, whose backs are capped with hydrogen and face each other across a gap.", "check_against_measurements": {"summary": "Barriers for holes were compared with 18 photoemission values from three groups, mostly of simple oxides on GaN. A change of insulator within one group's values was 0.63 eV off, against 1.03 eV for predicting no change, but among the metal oxides alone it was hardly better than predicting no change. Barriers for electrons failed the same check (1.6 eV off, no better than no change), and oxynitrides, the interface's own dipole and the other properties are unchecked.", "properties": {"barrier for holes": {"bar": "missed, with an error in a change of 0.63 eV, where 0.5 was allowed and predicting no change gives 1.03", "least_change_taken_as_resolved": "0.65 eV"}}, "failed": {"barrier for electrons": "an error in a change of 1.63 eV, against a bar of 0.50 and 1.60 for predicting no change"}}, "known_limit": "Against 12 measured cases on GaN and SiC, ten of this method's conduction edges were within about 0.8 eV, as often high as low. MgO's was about 3 eV too low, and that of an oxide of Al and Ti 1.5 eV too high. So a change in the barrier for electrons between insulators was no better than predicting none.", "caveats": ["By our own rule, a cell is partly crystallised if its cations' strongest Bragg peak is over half a perfect crystal's. Glassy ones have 0.15 to 0.4 of it, and some lie between.", "The hybrid's gaps of these glasses can miss those of real films by about 2 eV either way. Silica's is 9.9 eV against a measured 8.9 (Afanas'ev and Stesmans, 2000), and MgO's barriers on GaN are 2.3 eV for holes and 0.1 for electrons, against a measured 1.2 and 2.8 (Supardan and colleagues, 2019)."], "against_photoemission": "This very pair wasn't compared. In the check's ZnO on GaN, the barrier for holes is 0.71 eV below one group's measured value. This design may miss by another amount.", "quench_ps": 13.8, "partly_crystallised": false, "strongest_bragg_peak_of_the_cations": 0.167, "barriers_ev": {"electrons": 1.661, "holes": 1.078}, "r2scan_gap_at_one_k_point_ev": 0.892, "largest_force_left_ev_angstrom": 0.08, "structure_from_learned_potential": {"lattice_angstrom": [[9.567, 5.524, 0.0], [-9.567, 5.524, 0.0], [0.0, 0.0, 47.808]], "sites_fractional": [["Ga", 0.0122, 0.5047, 0.5854], ["Ga", 0.1648, 0.8301, 0.5848], ["Ga", 0.002, 0.9962, 0.5857], ["Ga", 0.1537, 0.3238, 0.5867], ["Ga", 0.3155, 0.6536, 0.5858], ["Ga", 0.3311, 0.1657, 0.5867], ["Ga", 0.5004, 0.4988, 0.5861], ["Ga", 0.6636, 0.8283, 0.5837], ["Ga", 0.4972, 0.9998, 0.5861], ["Ga", 0.6684, 0.3328, 0.5885], ["Ga", 0.8343, 0.6668, 0.589], ["Ga", 0.8275, 0.1595, 0.5865], ["N", 0.1667, 0.6695, 0.5697], ["N", 0.3305, 0.0001, 0.5735], ["N", 0.1657, 0.1656, 0.573], ["N", 0.3286, 0.4923, 0.5749], ["N", 0.4903, 0.826, 0.5745], ["N", 0.5006, 0.3309, 0.5746], ["N", 0.6674, 0.6604, 0.5722], ["N", 0.8343, 0.9968, 0.5731], ["N", 0.6662, 0.1678, 0.5731], ["N", 0.8385, 0.5011, 0.5761], ["N", 0.9963, 0.8286, 0.5732], ["N", 0.9911, 0.3279, 0.5726], ["Ga", 0.1667, 0.6671, 0.5305], ["Ga", 0.3329, 0.0001, 0.5324], ["Ga", 0.1667, 0.1668, 0.5323], ["Ga", 0.3329, 0.4989, 0.5328], ["Ga", 0.498, 0.8324, 0.5327], ["Ga", 0.5004, 0.3328, 0.533], ["Ga", 0.6675, 0.6654, 0.532], ["Ga", 0.8343, 0.0004, 0.5322], ["Ga", 0.6674, 0.1677, 0.5325], ["Ga", 0.8341, 0.5006, 0.5336], ["Ga", 0.9987, 0.832, 0.5324], ["Ga", 0.9985, 0.3325, 0.5322], ["N", 0.0, 0.5, 0.5192], ["N", 0.1667, 0.8333, 0.5192], ["N", 0.0, 0.0, 0.5192], ["N", 0.1667, 0.3333, 0.5192], ["N", 0.3333, 0.6667, 0.5192], ["N", 0.3333, 0.1667, 0.5192], ["N", 0.5, 0.5, 0.5192], ["N", 0.6667, 0.8333, 0.5192], ["N", 0.5, 0.0, 0.5192], ["N", 0.6667, 0.3333, 0.5192], ["N", 0.8333, 0.6667, 0.5192], ["N", 0.8333, 0.1667, 0.5192], ["Ga", 0.0, 0.5, 0.4782], ["Ga", 0.1667, 0.8333, 0.4782], ["Ga", 0.0, 0.0, 0.4782], ["Ga", 0.1667, 0.3333, 0.4782], ["Ga", 0.3333, 0.6667, 0.4782], ["Ga", 0.3333, 0.1667, 0.4782], ["Ga", 0.5, 0.5, 0.4782], ["Ga", 0.6667, 0.8333, 0.4782], ["Ga", 0.5, 0.0, 0.4782], ["Ga", 0.6667, 0.3333, 0.4782], ["Ga", 0.8333, 0.6667, 0.4782], ["Ga", 0.8333, 0.1667, 0.4782], ["N", 0.1667, 0.6667, 0.4648], ["N", 0.3333, 1.0, 0.4648], ["N", 0.1667, 0.1667, 0.4648], ["N", 0.3333, 0.5, 0.4648], ["N", 0.5, 0.8333, 0.4648], ["N", 0.5, 0.3333, 0.4648], ["N", 0.6667, 0.6667, 0.4648], ["N", 0.8333, 1.0, 0.4648], ["N", 0.6667, 0.1667, 0.4648], ["N", 0.8333, 0.5, 0.4648], ["N", 0.0, 0.8333, 0.4648], ["N", 1.0, 0.3333, 0.4648], ["Ga", 0.1667, 0.6667, 0.4239], ["Ga", 0.3333, 1.0, 0.4239], ["Ga", 0.1667, 0.1667, 0.4239], ["Ga", 0.3333, 0.5, 0.4239], ["Ga", 0.5, 0.8333, 0.4239], ["Ga", 0.5, 0.3333, 0.4239], ["Ga", 0.6667, 0.6667, 0.4239], ["Ga", 0.8333, 1.0, 0.4239], ["Ga", 0.6667, 0.1667, 0.4239], ["Ga", 0.8333, 0.5, 0.4239], ["Ga", 0.0, 0.8333, 0.4239], ["Ga", 1.0, 0.3333, 0.4239], ["N", 0.0, 0.5, 0.4105], ["N", 0.1667, 0.8333, 0.4105], ["N", 0.0, 0.0, 0.4105], ["N", 0.1667, 0.3333, 0.4105], ["N", 0.3333, 0.6667, 0.4105], ["N", 0.3333, 0.1667, 0.4105], ["N", 0.5, 0.5, 0.4105], ["N", 0.6667, 0.8333, 0.4105], ["N", 0.5, 0.0, 0.4105], ["N", 0.6667, 0.3333, 0.4105], ["N", 0.8333, 0.6667, 0.4105], ["N", 0.8333, 0.1667, 0.4105], ["Ga", 0.0, 0.5, 0.3696], ["Ga", 0.1667, 0.8333, 0.3696], ["Ga", 0.0, 0.0, 0.3696], ["Ga", 0.1667, 0.3333, 0.3696], ["Ga", 0.3333, 0.6667, 0.3696], ["Ga", 0.3333, 0.1667, 0.3696], ["Ga", 0.5, 0.5, 0.3696], ["Ga", 0.6667, 0.8333, 0.3696], ["Ga", 0.5, 0.0, 0.3696], ["Ga", 0.6667, 0.3333, 0.3696], ["Ga", 0.8333, 0.6667, 0.3696], ["Ga", 0.8333, 0.1667, 0.3696], ["N", 0.1667, 0.6667, 0.3562], ["N", 0.3333, 1.0, 0.3562], ["N", 0.1667, 0.1667, 0.3562], ["N", 0.3333, 0.5, 0.3562], ["N", 0.5, 0.8333, 0.3562], ["N", 0.5, 0.3333, 0.3562], ["N", 0.6667, 0.6667, 0.3562], ["N", 0.8333, 1.0, 0.3562], ["N", 0.6667, 0.1667, 0.3562], ["N", 0.8333, 0.5, 0.3562], ["N", 0.0, 0.8333, 0.3562], ["N", 1.0, 0.3333, 0.3562], ["H", 0.3333, 1.0, 0.3349], ["H", 0.1667, 0.1667, 0.3349], ["H", 0.3333, 0.5, 0.3349], ["H", 0.5, 0.8333, 0.3349], ["H", 0.6667, 0.6667, 0.3349], ["H", 0.6667, 0.1667, 0.3349], ["H", 0.8333, 0.5, 0.3349], ["H", 0.0, 0.8333, 0.3349], ["H", 1.0, 0.3333, 0.3349], ["Ga", 0.0009, 0.5087, 0.9967], ["Ga", 0.1735, 0.8406, 0.0021], ["Ga", 0.0043, 0.0038, 0.0001], ["Ga", 0.1686, 0.3406, 0.9975], ["Ga", 0.3331, 0.6703, 0.9977], ["Ga", 0.3344, 0.1716, 0.0013], ["Ga", 0.5045, 0.5053, 0.9999], ["Ga", 0.672, 0.84, 0.0003], ["Ga", 0.5026, 0.0057, 0.0018], ["Ga", 0.6674, 0.3329, 0.9991], ["Ga", 0.8386, 0.6735, 0.0024], ["Ga", 0.8323, 0.1707, 0.9985], ["N", 0.169, 0.6703, 0.013], ["N", 0.3378, 0.0067, 0.0149], ["N", 0.1689, 0.1748, 0.013], ["N", 0.3366, 0.5054, 0.0125], ["N", 0.5013, 0.8367, 0.0123], ["N", 0.5032, 0.338, 0.0129], ["N", 0.6691, 0.6725, 0.0139], ["N", 0.8373, 0.0064, 0.0128], ["N", 0.6683, 0.1694, 0.0143], ["N", 0.8333, 0.5007, 0.0128], ["N", 0.0071, 0.8401, 0.0147], ["N", 0.0, 0.3394, 0.011], ["Ga", 0.1668, 0.6662, 0.0538], ["Ga", 0.334, 0.0009, 0.0551], ["Ga", 0.1668, 0.1684, 0.0539], ["Ga", 0.3335, 0.5005, 0.0534], ["Ga", 0.4995, 0.8329, 0.0538], ["Ga", 0.5011, 0.3343, 0.054], ["Ga", 0.6665, 0.6672, 0.0545], ["Ga", 0.834, 0.0013, 0.0539], ["Ga", 0.6675, 0.1674, 0.0545], ["Ga", 0.8338, 0.4993, 0.0538], ["Ga", 0.0012, 0.8347, 0.0549], ["Ga", 0.0002, 0.3345, 0.0528], ["N", 0.0, 0.5, 0.0677], ["N", 0.1667, 0.8333, 0.0677], ["N", 0.0, 0.0, 0.0677], ["N", 0.1667, 0.3333, 0.0677], ["N", 0.3333, 0.6667, 0.0677], ["N", 0.3333, 0.1667, 0.0677], ["N", 0.5, 0.5, 0.0677], ["N", 0.6667, 0.8333, 0.0677], ["N", 0.5, 0.0, 0.0677], ["N", 0.6667, 0.3333, 0.0677], ["N", 0.8333, 0.6667, 0.0677], ["N", 0.8333, 0.1667, 0.0677], ["Ga", 0.0, 0.5, 0.1086], ["Ga", 0.1667, 0.8333, 0.1086], ["Ga", 0.0, 0.0, 0.1086], ["Ga", 0.1667, 0.3333, 0.1086], ["Ga", 0.3333, 0.6667, 0.1086], ["Ga", 0.3333, 0.1667, 0.1086], ["Ga", 0.5, 0.5, 0.1086], ["Ga", 0.6667, 0.8333, 0.1086], ["Ga", 0.5, 0.0, 0.1086], ["Ga", 0.6667, 0.3333, 0.1086], ["Ga", 0.8333, 0.6667, 0.1086], ["Ga", 0.8333, 0.1667, 0.1086], ["N", 0.1667, 0.6667, 0.122], ["N", 0.3333, 1.0, 0.122], ["N", 0.1667, 0.1667, 0.122], ["N", 0.3333, 0.5, 0.122], ["N", 0.5, 0.8333, 0.122], ["N", 0.5, 0.3333, 0.122], ["N", 0.6667, 0.6667, 0.122], ["N", 0.8333, 1.0, 0.122], ["N", 0.6667, 0.1667, 0.122], ["N", 0.8333, 0.5, 0.122], ["N", 0.0, 0.8333, 0.122], ["N", 1.0, 0.3333, 0.122], ["Ga", 0.1667, 0.6667, 0.163], ["Ga", 0.3333, 1.0, 0.163], ["Ga", 0.1667, 0.1667, 0.163], ["Ga", 0.3333, 0.5, 0.163], ["Ga", 0.5, 0.8333, 0.163], ["Ga", 0.5, 0.3333, 0.163], ["Ga", 0.6667, 0.6667, 0.163], ["Ga", 0.8333, 1.0, 0.163], ["Ga", 0.6667, 0.1667, 0.163], ["Ga", 0.8333, 0.5, 0.163], ["Ga", 0.0, 0.8333, 0.163], ["Ga", 1.0, 0.3333, 0.163], ["N", 0.0, 0.5, 0.1764], ["N", 0.1667, 0.8333, 0.1764], ["N", 0.0, 0.0, 0.1764], ["N", 0.1667, 0.3333, 0.1764], ["N", 0.3333, 0.6667, 0.1764], ["N", 0.3333, 0.1667, 0.1764], ["N", 0.5, 0.5, 0.1764], ["N", 0.6667, 0.8333, 0.1764], ["N", 0.5, 0.0, 0.1764], ["N", 0.6667, 0.3333, 0.1764], ["N", 0.8333, 0.6667, 0.1764], ["N", 0.8333, 0.1667, 0.1764], ["Ga", 0.0, 0.5, 0.2173], ["Ga", 0.1667, 0.8333, 0.2173], ["Ga", 0.0, 0.0, 0.2173], ["Ga", 0.1667, 0.3333, 0.2173], ["Ga", 0.3333, 0.6667, 0.2173], ["Ga", 0.3333, 0.1667, 0.2173], ["Ga", 0.5, 0.5, 0.2173], ["Ga", 0.6667, 0.8333, 0.2173], ["Ga", 0.5, 0.0, 0.2173], ["Ga", 0.6667, 0.3333, 0.2173], ["Ga", 0.8333, 0.6667, 0.2173], ["Ga", 0.8333, 0.1667, 0.2173], ["N", 0.1667, 0.6667, 0.2307], ["N", 0.3333, 1.0, 0.2307], ["N", 0.1667, 0.1667, 0.2307], ["N", 0.3333, 0.5, 0.2307], ["N", 0.5, 0.8333, 0.2307], ["N", 0.5, 0.3333, 0.2307], ["N", 0.6667, 0.6667, 0.2307], ["N", 0.8333, 1.0, 0.2307], ["N", 0.6667, 0.1667, 0.2307], ["N", 0.8333, 0.5, 0.2307], ["N", 0.0, 0.8333, 0.2307], ["N", 1.0, 0.3333, 0.2307], ["H", 0.3333, 1.0, 0.252], ["H", 0.1667, 0.1667, 0.252], ["H", 0.3333, 0.5, 0.252], ["H", 0.5, 0.8333, 0.252], ["H", 0.6667, 0.6667, 0.252], ["H", 0.6667, 0.1667, 0.252], ["H", 0.8333, 0.5, 0.252], ["H", 0.0, 0.8333, 0.252], ["H", 1.0, 0.3333, 0.252], ["O", 0.2068, 0.9513, 0.6601], ["Zn", 0.2695, 0.2847, 0.9389], ["Zn", 0.6436, 0.7234, 0.8197], ["Si", 0.2402, 0.0867, 0.8391], ["O", 0.1534, 0.9915, 0.8655], ["O", 0.7427, 0.1509, 0.8124], ["O", 0.4222, 0.6114, 0.8806], ["O", 0.7429, 0.3663, 0.7564], ["Si", 0.9045, 0.9337, 0.7764], ["Si", 0.7691, 0.3605, 0.6536], ["O", 0.038, 0.9987, 0.6241], ["O", 0.4131, 0.3284, 0.9123], ["O", 0.0084, 0.1874, 0.714], ["O", 0.0609, 0.672, 0.6713], ["Zn", 0.7905, 0.4289, 0.7184], ["Si", 0.1778, 0.069, 0.6447], ["O", 0.5673, 0.3849, 0.7941], ["O", 0.5738, 0.817, 0.7066], ["O", 0.021, 0.5482, 0.9587], ["Zn", 0.673, 0.9167, 0.7397], ["O", 0.7872, 0.1034, 0.6244], ["O", 0.3307, 0.151, 0.9624], ["O", 0.2887, 0.8716, 0.7167], ["O", 0.3301, 0.7939, 0.8775], ["Zn", 0.64, 0.9895, 0.8368], ["O", 0.3653, 0.2276, 0.8517], ["Zn", 0.024, 0.7176, 0.9466], ["O", 0.6237, 0.993, 0.9242], ["O", 0.5231, 0.5143, 0.9608], ["Si", 0.3361, 0.0159, 0.95], ["O", 0.289, 0.9897, 0.8217], ["O", 0.5444, 0.0557, 0.8618], ["Si", 0.9257, 0.2553, 0.7299], ["O", 0.9248, 0.6242, 0.8711], ["Zn", 0.0134, 0.4979, 0.8671], ["O", 0.2195, 0.3567, 0.79], ["Si", 0.8865, 0.287, 0.8252], ["O", 0.5294, 0.9078, 0.7628], ["O", 0.8319, 0.8855, 0.7446], ["O", 0.1336, 0.125, 0.9149], ["O", 0.6654, 0.8319, 0.9614], ["Zn", 0.3106, 0.5236, 0.8158], ["O", 0.9774, 0.8383, 0.7013], ["O", 0.1791, 0.3626, 0.9591], ["O", 0.3426, 0.0159, 0.9164], ["O", 0.5262, 0.5155, 0.6256], ["Si", 0.6625, 0.8515, 0.6781], ["Zn", 0.1779, 0.3085, 0.6918], ["O", 0.99, 0.1034, 0.7772], ["O", 0.3055, 0.1257, 0.7228], ["O", 0.8609, 0.699, 0.9651], ["Zn", 0.369, 0.9036, 0.844], ["O", 0.317, 0.1771, 0.6261], ["O", 0.2069, 0.5622, 0.8466], ["O", 0.2682, 0.8192, 0.7742], ["O", 0.905, 0.3513, 0.7056], ["Si", 0.659, 0.6676, 0.6358], ["Zn", 0.173, 0.7033, 0.7413], ["Si", 0.7546, 0.549, 0.879], ["O", 0.3026, 0.3705, 0.7232], ["O", 0.3234, 0.7778, 0.6601], ["O", 0.1563, 0.5348, 0.6142], ["O", 0.65, 0.6997, 0.6686], ["Zn", 0.0774, 0.5276, 0.6953], ["Zn", 0.3922, 0.0148, 0.7425], ["O", 0.6589, 0.299, 0.961], ["Zn", 0.1752, 0.9072, 0.7913], ["Zn", 0.4888, 0.339, 0.647], ["Si", 0.6427, 0.0645, 0.6426], ["Si", 0.0948, 0.2113, 0.8015], ["Si", 0.1913, 0.7902, 0.6527], ["O", 0.6583, 0.7953, 0.6204], ["O", 0.2362, 0.5967, 0.7202], ["O", 0.7742, 0.4696, 0.6773], ["Si", 0.0768, 0.413, 0.6382], ["O", 0.7832, 0.1484, 0.961], ["O", 0.3482, 0.6341, 0.779], ["O", 0.8067, 0.6695, 0.629], ["O", 0.0193, 0.0065, 0.9629], ["O", 0.0231, 0.3677, 0.7534], ["O", 0.9348, 0.4312, 0.8094], ["Si", 0.4036, 0.7983, 0.7835], ["O", 0.3338, 0.6709, 0.9588], ["O", 0.8607, 0.9774, 0.9198], ["O", 0.1288, 0.1389, 0.6684], ["O", 0.7753, 0.1278, 0.7409], ["O", 0.4585, 0.8499, 0.8149], ["O", 0.6651, 0.4104, 0.8603], ["Si", 0.6563, 0.154, 0.9448], ["Si", 0.591, 0.7151, 0.8786], ["Si", 0.5822, 0.3211, 0.7662], ["O", 0.5177, 0.0457, 0.6228], ["O", 0.7905, 0.8604, 0.8], ["O", 0.8648, 0.3105, 0.8583], ["Zn", 0.2392, 0.46, 0.7527], ["O", 0.0036, 0.2376, 0.8244], ["O", 0.4329, 0.3196, 0.6836], ["Zn", 0.5164, 0.394, 0.8323], ["O", 0.9198, 0.4001, 0.6384], ["Zn", 0.9351, 0.7582, 0.7389], ["O", 0.5332, 0.3625, 0.7364], ["O", 0.8274, 0.9654, 0.6773], ["Zn", 0.9463, 0.9956, 0.7097], ["O", 0.1493, 0.112, 0.8156], ["O", 0.0742, 0.277, 0.6235], ["O", 0.2103, 0.8698, 0.963], ["O", 0.6435, 0.2143, 0.9139], ["O", 0.7361, 0.5176, 0.9121], ["O", 0.0089, 0.846, 0.9192], ["O", 0.6658, 0.3576, 0.6278], ["Zn", 0.1858, 0.9585, 0.702], ["Zn", 0.6727, 0.2455, 0.8726], ["Zn", 0.9347, 0.4667, 0.7718], ["O", 0.0159, 0.8749, 0.7725], ["Zn", 0.4733, 0.968, 0.8984], ["O", 0.9668, 0.6058, 0.7403], ["Si", 0.3942, 0.2951, 0.7164], ["O", 0.159, 0.5423, 0.8995], ["O", 0.6914, 0.198, 0.6637], ["O", 0.1447, 0.4347, 0.6683], ["Zn", 0.3727, 0.7631, 0.6983], ["Zn", 0.7044, 0.5954, 0.9445], ["O", 0.5946, 0.9223, 0.659], ["O", 0.4912, 0.0356, 0.9615], ["Zn", 0.6702, 0.1219, 0.7748], ["O", 0.6169, 0.7602, 0.9124], ["Si", 0.284, 0.6276, 0.8766], ["Si", 0.0093, 0.99, 0.9298], ["Zn", 0.8916, 0.6812, 0.6723], ["Zn", 0.4801, 0.6492, 0.9465], ["Zn", 0.571, 0.3362, 0.9271], ["Si", 0.7046, 0.9088, 0.9311], ["O", 0.6958, 0.6549, 0.8715], ["O", 0.1409, 0.7776, 0.6208], ["O", 0.6414, 0.8383, 0.856], ["O", 0.4908, 0.555, 0.8271], ["Zn", 0.0382, 0.8173, 0.8813], ["Zn", 0.1596, 0.5147, 0.9411], ["Zn", 0.9395, 0.0877, 0.6467], ["Zn", 0.2994, 0.1543, 0.8932], ["O", 0.5093, 0.1489, 0.7676]]}, "structure_after_r2scan": {"lattice_angstrom": [[9.567, 5.524, 0.0], [-9.567, 5.524, 0.0], [0.0, 0.0, 47.808]], "sites_fractional": [["Ga", 0.0117, 0.504, 0.5858], ["Ga", 0.1644, 0.8287, 0.5852], ["Ga", 0.002, 0.9953, 0.586], ["Ga", 0.1536, 0.323, 0.587], ["Ga", 0.3157, 0.653, 0.5864], ["Ga", 0.3307, 0.1649, 0.5872], ["Ga", 0.4999, 0.4976, 0.5866], ["Ga", 0.663, 0.8277, 0.5843], ["Ga", 0.4971, 0.9995, 0.5866], ["Ga", 0.6682, 0.3325, 0.5889], ["Ga", 0.8339, 0.6663, 0.5893], ["Ga", 0.8277, 0.1591, 0.5871], ["N", 0.1667, 0.6683, 0.57], ["N", 0.3303, 0.9994, 0.5737], ["N", 0.1656, 0.1649, 0.5731], ["N", 0.3285, 0.4916, 0.5749], ["N", 0.4904, 0.826, 0.5747], ["N", 0.5003, 0.3302, 0.5747], ["N", 0.6668, 0.6599, 0.5724], ["N", 0.8341, 0.9961, 0.5734], ["N", 0.6665, 0.1675, 0.5734], ["N", 0.8379, 0.5007, 0.5762], ["N", 0.9962, 0.8279, 0.5733], ["N", 0.9913, 0.3277, 0.5727], ["Ga", 0.1668, 0.6671, 0.5308], ["Ga", 0.3329, 0.0001, 0.5327], ["Ga", 0.1668, 0.1667, 0.5324], ["Ga", 0.3328, 0.4988, 0.5329], ["Ga", 0.4978, 0.8323, 0.5329], ["Ga", 0.5003, 0.3327, 0.5331], ["Ga", 0.6675, 0.6654, 0.5323], ["Ga", 0.8342, 0.0003, 0.5325], ["Ga", 0.6674, 0.1677, 0.5328], ["Ga", 0.8341, 0.5006, 0.5337], ["Ga", 0.9987, 0.8319, 0.5326], ["Ga", 0.9984, 0.3325, 0.5323], ["N", 0.0, 0.5, 0.5192], ["N", 0.1667, 0.8333, 0.5192], ["N", 0.0, 0.0, 0.5192], ["N", 0.1667, 0.3333, 0.5192], ["N", 0.3333, 0.6667, 0.5192], ["N", 0.3333, 0.1667, 0.5192], ["N", 0.5, 0.5, 0.5192], ["N", 0.6667, 0.8333, 0.5192], ["N", 0.5, 0.0, 0.5192], ["N", 0.6667, 0.3333, 0.5192], ["N", 0.8333, 0.6667, 0.5192], ["N", 0.8333, 0.1667, 0.5192], ["Ga", 0.0, 0.5, 0.4782], ["Ga", 0.1667, 0.8333, 0.4782], ["Ga", 0.0, 0.0, 0.4782], ["Ga", 0.1667, 0.3333, 0.4782], ["Ga", 0.3333, 0.6667, 0.4782], ["Ga", 0.3333, 0.1667, 0.4782], ["Ga", 0.5, 0.5, 0.4782], ["Ga", 0.6667, 0.8333, 0.4782], ["Ga", 0.5, 0.0, 0.4782], ["Ga", 0.6667, 0.3333, 0.4782], ["Ga", 0.8333, 0.6667, 0.4782], ["Ga", 0.8333, 0.1667, 0.4782], ["N", 0.1667, 0.6667, 0.4648], ["N", 0.3333, 1.0, 0.4648], ["N", 0.1667, 0.1667, 0.4648], ["N", 0.3333, 0.5, 0.4648], ["N", 0.5, 0.8333, 0.4648], ["N", 0.5, 0.3333, 0.4648], ["N", 0.6667, 0.6667, 0.4648], ["N", 0.8333, 1.0, 0.4648], ["N", 0.6667, 0.1667, 0.4648], ["N", 0.8333, 0.5, 0.4648], ["N", 0.0, 0.8333, 0.4648], ["N", 1.0, 0.3333, 0.4648], ["Ga", 0.1667, 0.6667, 0.4239], ["Ga", 0.3333, 1.0, 0.4239], ["Ga", 0.1667, 0.1667, 0.4239], ["Ga", 0.3333, 0.5, 0.4239], ["Ga", 0.5, 0.8333, 0.4239], ["Ga", 0.5, 0.3333, 0.4239], ["Ga", 0.6667, 0.6667, 0.4239], ["Ga", 0.8333, 1.0, 0.4239], ["Ga", 0.6667, 0.1667, 0.4239], ["Ga", 0.8333, 0.5, 0.4239], ["Ga", 0.0, 0.8333, 0.4239], ["Ga", 1.0, 0.3333, 0.4239], ["N", 0.0, 0.5, 0.4105], ["N", 0.1667, 0.8333, 0.4105], ["N", 0.0, 0.0, 0.4105], ["N", 0.1667, 0.3333, 0.4105], ["N", 0.3333, 0.6667, 0.4105], ["N", 0.3333, 0.1667, 0.4105], ["N", 0.5, 0.5, 0.4105], ["N", 0.6667, 0.8333, 0.4105], ["N", 0.5, 0.0, 0.4105], ["N", 0.6667, 0.3333, 0.4105], ["N", 0.8333, 0.6667, 0.4105], ["N", 0.8333, 0.1667, 0.4105], ["Ga", 0.0, 0.5, 0.3696], ["Ga", 0.1667, 0.8333, 0.3696], ["Ga", 0.0, 0.0, 0.3696], ["Ga", 0.1667, 0.3333, 0.3696], ["Ga", 0.3333, 0.6667, 0.3696], ["Ga", 0.3333, 0.1667, 0.3696], ["Ga", 0.5, 0.5, 0.3696], ["Ga", 0.6667, 0.8333, 0.3696], ["Ga", 0.5, 0.0, 0.3696], ["Ga", 0.6667, 0.3333, 0.3696], ["Ga", 0.8333, 0.6667, 0.3696], ["Ga", 0.8333, 0.1667, 0.3696], ["N", 0.1667, 0.6667, 0.3562], ["N", 0.3333, 1.0, 0.3562], ["N", 0.1667, 0.1667, 0.3562], ["N", 0.3333, 0.5, 0.3562], ["N", 0.5, 0.8333, 0.3562], ["N", 0.5, 0.3333, 0.3562], ["N", 0.6667, 0.6667, 0.3562], ["N", 0.8333, 1.0, 0.3562], ["N", 0.6667, 0.1667, 0.3562], ["N", 0.8333, 0.5, 0.3562], ["N", 0.0, 0.8333, 0.3562], ["N", 1.0, 0.3333, 0.3562], ["H", 0.3333, 1.0, 0.3349], ["H", 0.1667, 0.1667, 0.3349], ["H", 0.3333, 0.5, 0.3349], ["H", 0.5, 0.8333, 0.3349], ["H", 0.6667, 0.6667, 0.3349], ["H", 0.6667, 0.1667, 0.3349], ["H", 0.8333, 0.5, 0.3349], ["H", 0.0, 0.8333, 0.3349], ["H", 1.0, 0.3333, 0.3349], ["Ga", 0.0001, 0.5069, 0.9973], ["Ga", 0.1721, 0.8388, 0.0021], ["Ga", 0.0034, 0.0021, 0.0002], ["Ga", 0.1682, 0.3389, 0.9978], ["Ga", 0.3321, 0.6686, 0.9982], ["Ga", 0.3338, 0.1698, 0.0013], ["Ga", 0.5039, 0.5041, 0.9999], ["Ga", 0.6712, 0.8385, 0.0006], ["Ga", 0.5017, 0.0043, 0.0021], ["Ga", 0.6669, 0.3315, 0.9992], ["Ga", 0.8368, 0.6715, 0.0024], ["Ga", 0.8312, 0.1687, 0.9988], ["N", 0.1684, 0.6693, 0.0133], ["N", 0.3371, 0.0051, 0.015], ["N", 0.1684, 0.1729, 0.0131], ["N", 0.336, 0.5039, 0.0127], ["N", 0.5007, 0.8357, 0.0125], ["N", 0.5026, 0.3366, 0.0129], ["N", 0.6684, 0.6714, 0.0141], ["N", 0.8369, 0.005, 0.013], ["N", 0.6675, 0.168, 0.0145], ["N", 0.8324, 0.4992, 0.013], ["N", 0.006, 0.8385, 0.0147], ["N", 0.9994, 0.3375, 0.0112], ["Ga", 0.1667, 0.6662, 0.0539], ["Ga", 0.3338, 0.0007, 0.0551], ["Ga", 0.1667, 0.1682, 0.0539], ["Ga", 0.3334, 0.5003, 0.0535], ["Ga", 0.4994, 0.8328, 0.0538], ["Ga", 0.501, 0.3342, 0.0539], ["Ga", 0.6665, 0.667, 0.0545], ["Ga", 0.834, 0.0012, 0.0539], ["Ga", 0.6673, 0.1673, 0.0546], ["Ga", 0.8336, 0.4991, 0.0538], ["Ga", 0.001, 0.8344, 0.0548], ["Ga", 0.0, 0.3342, 0.0529], ["N", 0.0, 0.5, 0.0677], ["N", 0.1667, 0.8333, 0.0677], ["N", 0.0, 0.0, 0.0677], ["N", 0.1667, 0.3333, 0.0677], ["N", 0.3333, 0.6667, 0.0677], ["N", 0.3333, 0.1667, 0.0677], ["N", 0.5, 0.5, 0.0677], ["N", 0.6667, 0.8333, 0.0677], ["N", 0.5, 0.0, 0.0677], ["N", 0.6667, 0.3333, 0.0677], ["N", 0.8333, 0.6667, 0.0677], ["N", 0.8333, 0.1667, 0.0677], ["Ga", 0.0, 0.5, 0.1086], ["Ga", 0.1667, 0.8333, 0.1086], ["Ga", 0.0, 0.0, 0.1086], ["Ga", 0.1667, 0.3333, 0.1086], ["Ga", 0.3333, 0.6667, 0.1086], ["Ga", 0.3333, 0.1667, 0.1086], ["Ga", 0.5, 0.5, 0.1086], ["Ga", 0.6667, 0.8333, 0.1086], ["Ga", 0.5, 0.0, 0.1086], ["Ga", 0.6667, 0.3333, 0.1086], ["Ga", 0.8333, 0.6667, 0.1086], ["Ga", 0.8333, 0.1667, 0.1086], ["N", 0.1667, 0.6667, 0.122], ["N", 0.3333, 1.0, 0.122], ["N", 0.1667, 0.1667, 0.122], ["N", 0.3333, 0.5, 0.122], ["N", 0.5, 0.8333, 0.122], ["N", 0.5, 0.3333, 0.122], ["N", 0.6667, 0.6667, 0.122], ["N", 0.8333, 1.0, 0.122], ["N", 0.6667, 0.1667, 0.122], ["N", 0.8333, 0.5, 0.122], ["N", 0.0, 0.8333, 0.122], ["N", 1.0, 0.3333, 0.122], ["Ga", 0.1667, 0.6667, 0.163], ["Ga", 0.3333, 1.0, 0.163], ["Ga", 0.1667, 0.1667, 0.163], ["Ga", 0.3333, 0.5, 0.163], ["Ga", 0.5, 0.8333, 0.163], ["Ga", 0.5, 0.3333, 0.163], ["Ga", 0.6667, 0.6667, 0.163], ["Ga", 0.8333, 1.0, 0.163], ["Ga", 0.6667, 0.1667, 0.163], ["Ga", 0.8333, 0.5, 0.163], ["Ga", 0.0, 0.8333, 0.163], ["Ga", 1.0, 0.3333, 0.163], ["N", 0.0, 0.5, 0.1764], ["N", 0.1667, 0.8333, 0.1764], ["N", 0.0, 0.0, 0.1764], ["N", 0.1667, 0.3333, 0.1764], ["N", 0.3333, 0.6667, 0.1764], ["N", 0.3333, 0.1667, 0.1764], ["N", 0.5, 0.5, 0.1764], ["N", 0.6667, 0.8333, 0.1764], ["N", 0.5, 0.0, 0.1764], ["N", 0.6667, 0.3333, 0.1764], ["N", 0.8333, 0.6667, 0.1764], ["N", 0.8333, 0.1667, 0.1764], ["Ga", 0.0, 0.5, 0.2173], ["Ga", 0.1667, 0.8333, 0.2173], ["Ga", 0.0, 0.0, 0.2173], ["Ga", 0.1667, 0.3333, 0.2173], ["Ga", 0.3333, 0.6667, 0.2173], ["Ga", 0.3333, 0.1667, 0.2173], ["Ga", 0.5, 0.5, 0.2173], ["Ga", 0.6667, 0.8333, 0.2173], ["Ga", 0.5, 0.0, 0.2173], ["Ga", 0.6667, 0.3333, 0.2173], ["Ga", 0.8333, 0.6667, 0.2173], ["Ga", 0.8333, 0.1667, 0.2173], ["N", 0.1667, 0.6667, 0.2307], ["N", 0.3333, 1.0, 0.2307], ["N", 0.1667, 0.1667, 0.2307], ["N", 0.3333, 0.5, 0.2307], ["N", 0.5, 0.8333, 0.2307], ["N", 0.5, 0.3333, 0.2307], ["N", 0.6667, 0.6667, 0.2307], ["N", 0.8333, 1.0, 0.2307], ["N", 0.6667, 0.1667, 0.2307], ["N", 0.8333, 0.5, 0.2307], ["N", 0.0, 0.8333, 0.2307], ["N", 1.0, 0.3333, 0.2307], ["H", 0.3333, 1.0, 0.252], ["H", 0.1667, 0.1667, 0.252], ["H", 0.3333, 0.5, 0.252], ["H", 0.5, 0.8333, 0.252], ["H", 0.6667, 0.6667, 0.252], ["H", 0.6667, 0.1667, 0.252], ["H", 0.8333, 0.5, 0.252], ["H", 0.0, 0.8333, 0.252], ["H", 1.0, 0.3333, 0.252], ["O", 0.2039, 0.9484, 0.6605], ["Zn", 0.2673, 0.2806, 0.9388], ["Zn", 0.6252, 0.7136, 0.8195], ["Si", 0.2359, 0.0749, 0.8394], ["O", 0.1496, 0.9835, 0.8662], ["O", 0.7388, 0.1418, 0.8135], ["O", 0.4173, 0.6031, 0.8826], ["O", 0.7405, 0.372, 0.7559], ["Si", 0.891, 0.9206, 0.7779], ["Si", 0.7687, 0.3598, 0.6537], ["O", 0.0367, 0.9956, 0.6243], ["O", 0.4122, 0.3234, 0.9127], ["O", 0.0034, 0.1787, 0.7147], ["O", 0.0615, 0.6701, 0.6718], ["Zn", 0.7962, 0.4307, 0.7184], ["Si", 0.1763, 0.0664, 0.6449], ["O", 0.5701, 0.3824, 0.7953], ["O", 0.5721, 0.8115, 0.7069], ["O", 0.0191, 0.5437, 0.9593], ["Zn", 0.6686, 0.9107, 0.7401], ["O", 0.7872, 0.1018, 0.625], ["O", 0.3282, 0.1458, 0.9627], ["O", 0.293, 0.8715, 0.7179], ["O", 0.3242, 0.7841, 0.8782], ["Zn", 0.6395, 0.9797, 0.8377], ["O", 0.3641, 0.2148, 0.8518], ["Zn", 0.0201, 0.7112, 0.9465], ["O", 0.6174, 0.982, 0.9247], ["O", 0.5224, 0.5131, 0.961], ["Si", 0.3332, 0.011, 0.95], ["O", 0.2784, 0.9723, 0.8223], ["O", 0.541, 0.0441, 0.8623], ["Si", 0.9219, 0.2481, 0.7304], ["O", 0.9218, 0.6153, 0.8716], ["Zn", 0.0092, 0.4886, 0.8676], ["O", 0.2154, 0.3449, 0.7902], ["Si", 0.8837, 0.2782, 0.8256], ["O", 0.5249, 0.8997, 0.7636], ["O", 0.8256, 0.8752, 0.7454], ["O", 0.1318, 0.1199, 0.9153], ["O", 0.6634, 0.8267, 0.9619], ["Zn", 0.3021, 0.5101, 0.8164], ["O", 0.9767, 0.8329, 0.703], ["O", 0.1778, 0.3581, 0.9596], ["O", 0.3406, 0.0104, 0.9166], ["O", 0.5235, 0.5115, 0.6262], ["Si", 0.6613, 0.8474, 0.6784], ["Zn", 0.1703, 0.3018, 0.692], ["O", 0.9848, 0.0899, 0.7779], ["O", 0.2926, 0.1178, 0.7248], ["O", 0.8573, 0.6919, 0.9652], ["Zn", 0.3671, 0.8937, 0.8443], ["O", 0.3159, 0.175, 0.6265], ["O", 0.2026, 0.5522, 0.8472], ["O", 0.2628, 0.8086, 0.7756], ["O", 0.9044, 0.3461, 0.706], ["Si", 0.6564, 0.6648, 0.636], ["Zn", 0.175, 0.7005, 0.7417], ["Si", 0.7519, 0.5394, 0.8795], ["O", 0.2978, 0.3662, 0.7226], ["O", 0.3241, 0.7788, 0.6604], ["O", 0.1574, 0.535, 0.6148], ["O", 0.6473, 0.6952, 0.6689], ["Zn", 0.0769, 0.524, 0.696], ["Zn", 0.3903, 0.0159, 0.7436], ["O", 0.6557, 0.2927, 0.9613], ["Zn", 0.1552, 0.8796, 0.7935], ["Zn", 0.486, 0.3358, 0.6481], ["Si", 0.643, 0.0637, 0.6432], ["Si", 0.0903, 0.1998, 0.8018], ["Si", 0.1906, 0.7885, 0.653], ["O", 0.652, 0.7915, 0.621], ["O", 0.2364, 0.5939, 0.7203], ["O", 0.7755, 0.4688, 0.6775], ["Si", 0.0759, 0.4115, 0.6383], ["O", 0.7784, 0.1412, 0.9616], ["O", 0.3447, 0.6236, 0.7794], ["O", 0.8045, 0.6688, 0.629], ["O", 0.0161, 0.0005, 0.963], ["O", 0.0198, 0.3599, 0.754], ["O", 0.9307, 0.4224, 0.8098], ["Si", 0.399, 0.7878, 0.7841], ["O", 0.3295, 0.6659, 0.9594], ["O", 0.8578, 0.9731, 0.9202], ["O", 0.1265, 0.1366, 0.6683], ["O", 0.7717, 0.1223, 0.742], ["O", 0.4554, 0.8361, 0.8157], ["O", 0.6613, 0.3994, 0.8613], ["Si", 0.6526, 0.1477, 0.9452], ["Si", 0.5864, 0.7036, 0.8793], ["Si", 0.5801, 0.3187, 0.7669], ["O", 0.5173, 0.0433, 0.6233], ["O", 0.7694, 0.8583, 0.8004], ["O", 0.8628, 0.3007, 0.8588], ["Zn", 0.2363, 0.453, 0.7531], ["O", 0.0008, 0.2292, 0.8246], ["O", 0.4317, 0.3041, 0.6847], ["Zn", 0.5135, 0.3847, 0.8332], ["O", 0.9187, 0.3987, 0.6382], ["Zn", 0.9285, 0.7489, 0.7405], ["O", 0.519, 0.3539, 0.7384], ["O", 0.827, 0.9585, 0.6778], ["Zn", 0.9417, 0.9871, 0.7112], ["O", 0.1443, 0.1021, 0.8165], ["O", 0.0736, 0.2757, 0.6235], ["O", 0.2075, 0.8656, 0.9633], ["O", 0.6419, 0.2071, 0.9142], ["O", 0.7368, 0.512, 0.9128], ["O", 0.0043, 0.8399, 0.9194], ["O", 0.664, 0.3556, 0.6282], ["Zn", 0.1852, 0.9516, 0.7027], ["Zn", 0.6694, 0.2341, 0.873], ["Zn", 0.929, 0.4571, 0.7721], ["O", 0.991, 0.8476, 0.7768], ["Zn", 0.4684, 0.9577, 0.8988], ["O", 0.9695, 0.6024, 0.7406], ["Si", 0.386, 0.2859, 0.7173], ["O", 0.1538, 0.5333, 0.9], ["O", 0.6916, 0.1977, 0.6641], ["O", 0.141, 0.4304, 0.6685], ["Zn", 0.3724, 0.7609, 0.6986], ["Zn", 0.7023, 0.601, 0.9431], ["O", 0.5961, 0.9235, 0.6601], ["O", 0.4882, 0.0306, 0.9619], ["Zn", 0.6638, 0.1072, 0.7764], ["O", 0.6171, 0.7493, 0.9133], ["Si", 0.2792, 0.6185, 0.8771], ["Si", 0.0064, 0.9849, 0.9299], ["Zn", 0.8935, 0.6814, 0.6734], ["Zn", 0.4729, 0.6424, 0.9462], ["Zn", 0.5711, 0.3318, 0.9271], ["Si", 0.7013, 0.901, 0.9314], ["O", 0.6904, 0.6432, 0.8723], ["O", 0.1392, 0.7757, 0.6211], ["O", 0.6362, 0.8277, 0.8571], ["O", 0.4815, 0.5429, 0.829], ["Zn", 0.0333, 0.8089, 0.8814], ["Zn", 0.1551, 0.5082, 0.9412], ["Zn", 0.9376, 0.0832, 0.6474], ["Zn", 0.2977, 0.1492, 0.8933], ["O", 0.5124, 0.1467, 0.7685]]}, "definitions": "The barrier for holes is the channel's valence edge less the insulator's, and that for electrons is the insulator's conduction edge less the channel's. By our own rule, the glass's valence edge passes over one filled level for every 20 anions, which in oxides usually puts it 0.2 to 0.7 eV under the highest, and with nitrogen can put it further. Its conduction edge passes over up to as many empty levels that are spread over fewer than ten atoms.", "run_times": ["r²SCAN and HSE06 on the channel's crystal (4 atoms): 11 s on 16 vCPUs (Intel Xeon).", "melt, quench and vibrations of the glass with PET-MAD, 6 runs (127 atoms): 2,845 to 3,026 s each on 4 vCPUs (AMD EPYC).", "r²SCAN relaxation of the glass in the DFT code, 6 runs (127 atoms): 466 to 552 s each on 16 vCPUs (AMD EPYC, Intel Xeon).", "levels of the glass in the DFT code, once with HSE06 and twice with dielectric-dependent PBE0, 6 runs (127 atoms): 373 to 699 s each on 16 vCPUs (AMD EPYC).", "melt and quench of the insulator on the channel with PET-MAD, 10 runs (309 atoms): 1,038 to 3,419 s each on 16 vCPUs (AMD EPYC, Intel Xeon).", "r²SCAN relaxation of the stack in the DFT code, 10 runs (399 atoms): 291 to 876 s each on 16 vCPUs (AMD EPYC, Intel Xeon)."]}